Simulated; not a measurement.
{"formula": "BiMnRuO6", "space_group": "P4_2nm", "property": "band gap", "method": {"name": "HSE06, without phonons or spin–orbit coupling", "program": "dft", "known_error": "In our tests on 44 magnetic insulators of 3d metals, HSE06 missed the measured gap, mostly an edge of absorption, by 0.7 eV on average, and was usually too wide."}, "notes": ["The least direct gap is taken within one spin.", "Spin–orbit coupling, which is left out, may narrow or close this gap.", "In our tests on 266 insulators with bismuth, it took 0.45 eV off the gap in the median, and up to 1.7.", "HSE06's band edges were sought on its k-mesh, at points where the ground state's bands lie at or near their edges, and where its own levels pointed to a narrower gap. So a place that symmetry doesn't fix is usually taken from those bands, and is only rough.", "HSE06 with spin–orbit coupling isn't set up here for magnets.", "An atomic sphere holds only a third to three quarters of a 4d or 5d ion's spin.", "Coordinates of k are in the reciprocal axes of the conventional cell.", "The remaining notes are on the crystal's structure and ground state.", "The magnetic orders were compared without spin–orbit coupling, which is strong on Ru, and can change which is lowest.", "r²SCAN+U can choose the wrong magnetic order, or give one to a crystal that really has none."], "caution": "Some of these results are doubtful; see the notes after them.", "structure": {"cell": {"a": 4.768, "c": 9.416}, "sites": [["Bi", "2a", 0, 0, 0], ["Mn", "2a", 0, 0, 0.3329], ["Ru", "2a", 0, 0, 0.6665], ["O", "4c", 0.1761, 0.1761, 0.4946], ["O", "4c", 0.1911, 0.1911, 0.813], ["O", "4c", 0.2041, 0.2041, 0.1764]], "relaxed_in": "r²SCAN+U (U = 1.7 eV on Mn)", "starting_structure": "a calculated one from the Alexandria database"}, "values": {"band_gap_eV": 0.14, "gap_type": "between opposite spins", "valence_top_at": "near k = (0.25, 0, 0)", "conduction_bottom_at": "A", "least_direct_gap_eV": 0.79, "least_direct_gap_at": "Γ", "band_gap_with_spin_orbit_eV": null, "sizes_of_the_largest_moments_within_atomic_spheres_μB": {"Mn": 3.35, "Ru": 1.17}}, "ground_state": {"method": "r²SCAN+U", "program": "dft", "energy_above_hull_meV_per_atom": 116, "band_gap_eV": 0.0, "band_gap_with_spin_orbit_eV": 0.0, "magnetic_order": "ferrimagnetic", "kind_of_order_is_decided_in_this_method": false}, "notes_on_the_results": {"notes": ["The valence top is in the majority spin, and the conduction bottom in the other.", "HSE06 can hold up moments and open a false gap in a compound of a 4d or 5d metal that is really a metal, as many ruthenates and molybdates are.", "The remaining notes are on the crystal's structure and ground state.", "The crystal lies 116 meV per atom above another structure of this formula, one from our own calculations in space group P312.", "The magnetic order is undecided, since the lowest states are too close to rank with confidence.", "The gap depends on the order: in r²SCAN+U and on the same k-points, another state, with opposed spins and no net moment, has a gap of 0.22 eV.", "The crystal comes out as a metal with its U, which suits insulators: a U favours moments, and an order of charges or orbitals that would open a gap can be missed."]}, "run_times": {"this_property": ["HSE06 single point with band energies, 3 runs (18 atoms, 64 k-points, spin-polarised): from 86 s (bands at 3 k-points) to 1.8 min (bands at 4 k-points) on 16 vCPUs (AMD EPYC), summing to 4.7 min.", "PBEsol+U single point, 6 runs (18 atoms, 18 k-points, spin-polarised): 9 to 15 s each on 4 vCPUs, summing to 68 s.", "PBEsol+U search for the lowest filling of the orbitals (18 atoms, 18 k-points, spin-polarised, light settings): 29 s on 4 vCPUs (Intel Xeon).", "Together these used 81 vCPU-minutes."]}}